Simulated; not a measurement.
{"formula": "Ni15AlSn4", "space_group": "P4/mmm", "property": "orbital make-up of the electronic states", "method": {"name": "r²SCAN, with Löwdin's projections of the states", "program": "our DFT code", "known_error": "In our tests on 61 crystals, our DFT code and VASP agreed within 0.05 eV on a centre and 1 point on a share nine times in ten, but another choice of orbitals often changes a share by 10 to 60% of itself, and typically moves a centre by 0.1 eV, or by 0.3 for an early metal's d and 0.7 for a metal's p."}, "notes": ["Our DFT code projects the states on free atoms' orbitals, made orthogonal by Löwdin's method, and our own script averages over energy, so counts and shares are approximate.", "A shell's centre is the mean energy of the middle 80% of its filled states, over all its element's atoms, and its marks are the means around their 10% and 90% points. Its count includes its share of the bonds, so a formally empty shell has one too.", "Energies are from the Fermi level, and states are counted down to −12 eV, or −17 for Al 3p, Sn 5s and Sn 5p. A shell may have gaps between its marks, so its centre is a mean and needn't be a level. Weight in a distant band can pull a mark far out, and the centre too.", "Densities of states are of both spins, and are converged to about 5%, except beside narrow peaks and in dips. Those at the Fermi level are averaged over about 0.1 eV, so beside a steep edge they take in its tail.", "The rest of the states lies in shells that aren't named, such as most elements' outer s, or in no orbital, as between the atoms. Most metals' empty p shells aren't projected on, so their neighbours' counts and shares take in part of that weight.", "These states are calculated without spin–orbit coupling, which would split Sn 5p."], "caution": "The crystal's structure or ground state is in some doubt; see the notes after the results.", "structure": {"cell": {"a": 3.666, "c": 18.21}, "sites": [["Ni", "1a", 0, 0, 0], ["Ni", "2e", 0, 0.5, 0.5], ["Ni", "2g", 0, 0, 0.1949], ["Ni", "2g", 0, 0, 0.3981], ["Ni", "4i", 0, 0.5, 0.0915], ["Ni", "4i", 0, 0.5, 0.2962], ["Al", "1c", 0.5, 0.5, 0], ["Sn", "2h", 0.5, 0.5, 0.194], ["Sn", "2h", 0.5, 0.5, 0.3981]], "relaxed_in": "r²SCAN", "starting_structure": "a calculated one from the Alexandria database"}, "values": {"filled_shells": {"Ni 3d": {"electrons_per_atom": 8.9, "centre_eV": -1.8, "lower_mark_eV": -3.5, "upper_mark_eV": -0.6}, "Al 3p": {"electrons_per_atom": 2.4, "centre_eV": -4.25, "lower_mark_eV": -7.3, "upper_mark_eV": -1.8}, "Sn 5s": {"electrons_per_atom": 1.5, "centre_eV": -8.47, "lower_mark_eV": -10.7, "upper_mark_eV": -2.7}, "Sn 5p": {"electrons_per_atom": 2.9, "centre_eV": -4.54, "lower_mark_eV": -7.2, "upper_mark_eV": -2.1}}, "states_at_the_fermi_level_per_eV_per_atom": 0.52, "mean_states_per_eV_per_atom_in_ranges_from_the_fermi_level": {"−1.5 to 0 eV": 2.19, "−0.3 to 0 eV": 0.94, "0 to 0.3 eV": 0.36, "0 to 1.5 eV": 0.42}, "shares_at_the_fermi_level_percent": {"Ni 3d": 90, "Sn 5p": 3, "Sn 5s": 2, "Al 3p": 1, "the rest": 4}, "states_at_the_fermi_level_per_eV_per_atom_of_its_element": {"Ni 3d": 0.62, "Al 3p": 0.094, "Sn 5s": 0.041, "Sn 5p": 0.086}}, "ground_state": {"method": "r²SCAN", "program": "our DFT code", "energy_above_hull_meV_per_atom": 10, "magnetic_order": "ferromagnetic", "kind_of_order_is_decided_in_this_method": false}, "notes_on_the_results": {"notes": ["Within 1.5 eV of the Fermi level the density of states, per eV and atom and averaged over about 0.1 eV, is highest (3.93) at −1.15 eV. It stays above half of that from −1.43 to −0.63 eV. Within 1.5 eV of the Fermi level it is lowest (0.29) at the upper end of that range.", "The remaining notes are on the crystal's structure and ground state.", "The magnetic order is undecided, since the lowest states are too close to rank with confidence. DFT often gives a metal weak moments that the real one lacks, so this one's may not be real."]}, "run_times": {"this_property": ["Our DFT code, r²SCAN single point with density of states (20 atoms, 300 k-points, 1,296-point k-mesh for the density of states, spin-polarised): 5.7 min on 16 vCPUs (Intel Xeon)."]}}